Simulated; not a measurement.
{"formula": "CsPtUO6", "space_group": "Imma", "property": "band gap", "method": {"name": "HSE06, without phonons or spin–orbit coupling, but for the values that name the coupling", "program": "dft", "known_error": "In our tests HSE06 closed several narrow gaps, of up to 0.3 eV, and an optical one of 0.75 eV. A zero can also be false where the real crystal has a lower symmetry."}, "notes": ["The calculation keeps the crystal's symmetry, so it could miss a gap that needs orbitals or charges to order, or atoms to pair."], "structure": {"cell": {"a": 7.184, "b": 7.875, "c": 10.68}, "sites": [["Cs", "4e", 0, 0.25, 0.6193], ["Pt", "4c", 0.25, 0.25, 0.25], ["U", "4a", 0, 0, 0], ["O", "4e", 0, 0.25, 0.3154], ["O", "4e", 0, 0.25, 0.9252], ["O", "16j", 0.1992, 0.071, 0.1254]], "relaxed_in": "r²SCAN", "starting_structure": "a calculated one from the Alexandria database"}, "values": {"band_gap_eV": 0.0, "band_gap_with_spin_orbit_eV": 0.0}, "ground_state": {"method": "r²SCAN", "program": "dft", "energy_above_hull_meV_per_atom": 46, "band_gap_eV": 0.0, "band_gap_with_spin_orbit_eV": 0.0, "magnetic_order": "none"}, "notes_on_the_results": {"notes": ["When HSE06 is made self-consistent with spin–orbit coupling, there is still no gap.", "The remaining notes are on the crystal's structure and ground state.", "Spin–orbit coupling takes the ground state's density of states at the Fermi level from 0.37 to 0.29 per eV per atom."]}, "run_times": {"this_property": ["HSE06 single point with band energies (18 atoms, 4×4×4 k-mesh, bands at 5 k-points): 1.8 min on 16 vCPUs (AMD EPYC).", "HSE06 single point (18 atoms, 4×4×4 k-mesh): 61 s on 16 vCPUs (AMD EPYC).", "r²SCAN+SOC single point with band energies (18 atoms, 5×5×5 k-mesh, with a search for the band edges over many further k-points): 38 s on 16 vCPUs (Intel Xeon).", "HSE06+SOC single point with band energies (18 atoms, 4×4×4 k-mesh, bands at 1 k-point): 25 min on 32 vCPUs (Intel Xeon).", "Together these used 14 vCPU-hours."]}}